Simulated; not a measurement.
{"formula": "La6RhP2S3", "space_group": "C2/m", "property": "optical response and colour of a metal", "method": {"name": "r²SCAN+rVV10", "program": "dft", "known_error": "In our tests on 21 metals, its reflectance near 633 nm missed the measured one by 4 percentage points in the median, but by 19 to 28 in copper, TiN and AuAl₂, and in an earlier test by 38 in VN."}, "notes": ["The spectrum is that of independent particles, without local fields or spin–orbit coupling. The free electrons' damping isn't calculated, but taken as 0.1 eV. The transitions between bands are smeared by 0.1 eV, and their lifetimes, which would smooth peaks and dips, are left out.", "A reflectance is a flat surface's at normal incidence, and the colour is that of its mirror reflection in daylight. They and ε are means over polarisations. The film is free-standing and has that mean ε, and the sunlight is AM1.5G. The sphere is far smaller than the wavelength, and a value for a range is a mean over photon energy.", "r²SCAN+rVV10 misplaces the f levels of La, so the transitions from or to them are unreliable.", "The lowest plasmon is taken as the first energy at which ε₁ rises through zero with an ε₂ under 2, or under 5 if that zero is sharp. The strongest peak of energy loss can lie far higher. Over 8 eV ε₁ often grazes zero, so the plasmon can be many eV wide, and another zero could have counted. Its energy hasn't been tested against measurement."], "structure": {"cell": {"a": 18.284, "b": 4.187, "c": 8.483, "beta": 103.28}, "sites": [["La", "4i", 0.1624, 0, 0.0858], ["La", "4i", 0.1685, 0, 0.5815], ["La", "4i", 0.4993, 0, 0.7543], ["Rh", "2a", 0, 0, 0], ["P", "4i", 0.3341, 0, 0.6651], ["S", "2c", 0, 0, 0.5], ["S", "4i", 0.3311, 0, 0.1658]], "relaxed_in": "r²SCAN+rVV10", "starting_structure": "a calculated one from the Alexandria database"}, "values": {"unscreened_plasma_energy_of_free_electrons_eV": 2.14, "least_unscreened_plasma_energy_over_polarisations_eV": 1.34, "polarisation_of_plasmon_and_onset": "in the direction in which the crystal conducts best", "lowest_plasmon_eV": 11.86, "interband_onset_eV": null, "reflectance_percent": {"450 nm": 33, "550 nm": 28, "633 nm": 24, "650 nm": 24}, "permittivity_at_633_nm": {"ε1": 5.9, "ε2": 4.7}, "interband_ε2": {"0.5 eV": 41, "0.75 eV": 25, "1 eV": 15, "1.25 eV": 8.0, "1.5 eV": 3.4, "2 eV": 4.7, "3 eV": 8.1, "5 eV": 7.6}, "colour_CIELAB": {"L*": 59, "a*": -2, "b*": -7, "C*": 8}, "sunlight_absorbed_by_an_opaque_piece_percent": 62, "daylight_through_a_10_nm_film_percent": 55, "width_of_hyperbolic_range_eV": 0.0, "absorption_of_a_small_sphere_in_water_um2_per_um3": {"400 to 700 nm": 12, "700 to 1350 nm": 15}, "mean_interband_ε2_from_800_to_2500_nm": 17}, "ground_state": {"method": "r²SCAN+rVV10", "program": "dft", "energy_above_hull_meV_per_atom": 56, "magnetic_order": "none"}, "notes_on_the_results": {"notes": ["The free electrons' plasma energy is 2.14 eV (2.8 along b, 2.0 at 5° from c and 1.3 nearly perpendicular to the bc plane). The plasmon is given for light polarised in the direction in which the crystal conducts best. That polarisation's ε₁ first rises through zero at 1.38 eV, but with an ε₂ of 5.0 that is too damped to count as a plasmon. With such a loss a zero counts only if its width is under a fifth of its energy, and this one's width is 1.10 eV. The lowest zero that is sharp, or has little loss, is the plasmon at 11.86 eV.", "Up to 8 eV, the mean ε₂ of the transitions between bands has local peaks of 8.3 at 2.8 eV and 8.5 at 6.0 eV. For light polarised in the direction in which the crystal conducts best, the ε₂ of the transitions between bands is already over 1 at 0.3 eV, the lowest energy that is looked at, so no onset is given. A clear window, in which it stays under 1 just above the plasmon, is looked for only where the plasmon lies under 5 eV.", "At 633 nm, depending on the polarisation, the reflectance runs from 21 to 27%, a contrast of 6 points.", "Between 0.5 and 5 eV, a small sphere of it in water absorbs with its most prominent peak at 1.47 eV, where its cross-section for each volume is 30 μm² per μm³ and ε is −2.0 + 3.1i for the polarisation that absorbs most. By 5 eV that cross-section has risen further, to 42. The sphere's plasmon needs ε₁ near −3.5 and a small ε₂.", "From 0.3 eV, the lowest energy that is looked at, to 0.82 eV, ε₁ is negative for one polarisation and positive for another, and that is the widest of several such stretches. But to count as hyperbolic it has to be larger in size than ε₂ in both, and no such range is 0.05 eV wide. Within that stretch it comes nearest at 0.40 eV, where ε is −52 + 48i along b and 14 + 47i nearly perpendicular to the bc plane."]}, "run_times": {"this_property": ["r²SCAN+rVV10 single point with independent-particle optics (12 atoms, 192 k-points, 96-point k-mesh for the optics, 220 bands, k·p interpolation between the k-points): 75 s on 16 vCPUs (AMD EPYC)."]}}